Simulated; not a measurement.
{"formula": "BaRuSi", "space_group": "P4/nmm", "property": "band gap", "method": {"name": "HSE06, without phonons or spin–orbit coupling", "program": "dft", "known_error": "In our tests HSE06 closed several narrow gaps, of up to 0.3 eV, and an optical one of 0.75 eV. A zero can also be false where the real crystal has a lower symmetry."}, "caution": "The crystal's structure or ground state is in some doubt; see the notes after the results.", "values": {"band_gap_eV": 0.0}, "structure": {"origin_choice": 2, "cell": {"a": 4.293, "c": 9.711}, "sites": [["Ba", "2c", 0.25, 0.25, 0.273], ["Ru", "2a", 0.75, 0.25, 0], ["Si", "2c", 0.25, 0.25, 0.8968]], "relaxed_in": "r²SCAN", "starting_structure": "a calculated one, made by putting other elements into a structure from the Materials Project or the Crystallography Open Database and relaxing it with the learned potential PET-OMat"}, "ground_state": {"method": "r²SCAN", "program": "dft", "energy_above_hull_meV_per_atom": 0, "band_gap_eV": 0.0, "magnetic_order": "none"}, "notes_on_the_results": {"notes": ["The remaining notes are on the crystal's structure and ground state.", "The crystal's relaxation moved far from the starting structure."]}, "run_times": {"this_property": ["HSE06 single point with band energies (6 atoms, 147 k-points, bands at 9 k-points): 2.5 min on 16 vCPUs (AMD EPYC)."]}}